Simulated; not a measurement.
{"formula": "Rb2CuTe2", "space_group": "C2/m", "property": "Bader charges", "method": {"name": "r²SCAN+rVV10, with Bader's analysis of the density", "program": "our DFT code", "known_error": "In our tests on over 100 crystals, our DFT code's and VASP's mean charges of an element differed by 0.01 e in the median, and by about 0.3 e at most, in perchlorates, where our DFT code's match a calculation with all the electrons."}, "notes": ["Sites are numbered by element in the order of the structure's list, and are given only where an element's atoms differ by 0.05 e or more.", "A Bader charge is not an oxidation state: in a salt it's usually smaller, and in an alloy it also counts how the atoms share the space.", "Our own script averages the atoms' charges, and gives any maximum of the density on a bond between two like atoms of a non-metal or metalloid to those atoms.", "Electrons between the atoms, as in an electride, count as an atom's unless the density has a maximum there.", "The values leave out spin–orbit coupling."], "structure": {"cell": {"a": 13.433, "b": 4.274, "c": 13.16, "beta": 108.47}, "sites": [["Rb", "4i", 0.0826, 0, 0.4051], ["Rb", "4i", 0.331, 0, 0.874], ["Cu", "4i", 0.4042, 0, 0.1967], ["Te", "4i", 0.0597, 0, 0.884], ["Te", "4i", 0.3361, 0, 0.3493]], "relaxed_in": "r²SCAN+rVV10", "starting_structure": "a calculated one from the Alexandria database"}, "values": {"mean_charges_e": {"Rb": 0.77, "Cu": 0.1, "Te": -0.82}, "charges_of_unlike_sites_e": {"Te1": -0.74, "Te2": -0.91}, "mean_basin_volumes_Å3": {"Rb": 29.7, "Cu": 20.3, "Te": 49.4}}, "ground_state": {"method": "r²SCAN+rVV10", "program": "our DFT code", "energy_above_hull_meV_per_atom": 42, "magnetic_order": "none"}, "run_times": {"this_property": ["Our DFT code, r²SCAN+rVV10 single point with Bader charges (10 atoms, 288 k-points): 25 s on 16 vCPUs (Intel Xeon)."]}}